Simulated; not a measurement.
{"formula": "Ag5Au3S4", "space_group": "P1", "property": "Mössbauer parameters", "of": {"nucleus": "197Au"}, "method": {"name": "r²SCAN", "program": "dft", "known_error": "Those of linear gold(I) were 11 to 38% too small, and those of square-planar gold(III) up to 1.9 mm/s off, most of all where the measured one is near zero."}, "notes": ["Spin–orbit coupling is left out, which can move the gradients at and beside Au. In our tests it moved some heavy elements' by next to nothing, and Bi's in Bi₂Se₃ by over half.", "The line was fitted to shifts from −1.47 to +2.45 mm/s, so one outside that range may be further off.", "The remaining notes are on the crystal's structure and ground state.", "r²SCAN puts Cu's and Ag's filled d levels too high, so such a compound's gap is typically 0.6 to 1.1 eV too narrow, and can close."], "caution": "The crystal's structure or ground state is in some doubt; see the notes after the results.", "structure": {"cell": {"a": 4.691, "b": 4.791, "c": 12.997, "alpha": 90.72, "beta": 89.98, "gamma": 111.44}, "sites": [["Ag", "1a", 0, 0, 0], ["Ag", "1a", -0.0412, 0.8709, 0.2258], ["Ag", "1a", 0.4368, 0.0564, 0.7531], ["Ag", "1a", 0.3983, 0.4223, 0.1491], ["Ag", "1a", 0.7202, 0.3256, 0.5057], ["Au", "1a", 0.2222, 0.5608, 0.8968], ["Au", "1a", 0.2748, 0.5185, 0.6311], ["Au", "1a", 0.2321, 0.5764, 0.3703], ["S", "1a", 0.4575, 0.8755, 0.0335], ["S", "1a", 0.5867, 0.782, 0.4997], ["S", "1a", 0.9972, 0.2244, 0.764], ["S", "1a", 0.8635, 0.3335, 0.2466]], "relaxed_in": "r²SCAN", "starting_structure": "a calculated one from the Materials Project"}, "values": {"sites": {"Au1": {"isomer_shift_mm_per_s": null, "quadrupole_splitting_mm_per_s": -4.92, "Vzz_1e21_V_per_m2": -46.3, "asymmetry": 0.13, "Vzz_axis": "towards a neighbouring S"}, "Au2": {"isomer_shift_mm_per_s": null, "quadrupole_splitting_mm_per_s": -4.81, "Vzz_1e21_V_per_m2": -45.1, "asymmetry": 0.19, "Vzz_axis": "towards a neighbouring S"}, "Au3": {"isomer_shift_mm_per_s": null, "quadrupole_splitting_mm_per_s": -4.96, "Vzz_1e21_V_per_m2": -46.7, "asymmetry": 0.13, "Vzz_axis": "towards a neighbouring S"}}}, "ground_state": {"method": "r²SCAN", "program": "dft", "energy_above_hull_meV_per_atom": 35, "magnetic_order": "none"}, "notes_on_the_results": {"notes": ["The parameters are for atoms at rest. Velocities are for the γ ray of 77.3 keV. The splitting has the sign of eQVzz, for the ground level's tabulated quadrupole moment Q of +547 mb (Stone, IAEA, INDC(NDS)-0833, 2021). A site's number counts its element's sites in the structure's order.", "At Au1 the isomer shift comes out as +2.63 mm/s.", "At Au2 the isomer shift comes out as +2.68 mm/s.", "At Au3 the isomer shift comes out as +2.42 mm/s.", "By Löwdin's projections in the DFT code, Au1's d orbitals hold 9.66 electrons, and dxy + dx²−y² − (dxz + dyz)/2 − dz² is +0.26, with z along the axis of Vzz; Au2's d orbitals hold 9.66 electrons, and dxy + dx²−y² − (dxz + dyz)/2 − dz² is +0.26, with z along the axis of Vzz; Au3's d orbitals hold 9.67 electrons, and dxy + dx²−y² − (dxz + dyz)/2 − dz² is +0.25, with z along the axis of Vzz. These counts move charge from anions to cations, so they compare only between sites with like neighbours, and to about 0.03 electron. A positive imbalance makes Vzz more positive, but uneven p orbitals, which aren't counted, often outweigh it.", "The isomer shift is against a source in Pt, from the density at the nucleus by a straight line that is fitted to the measured shifts of 12 sites. It misses those by nearly a fifth of their range, so the shift isn't given as a value.", "The remaining notes are on the crystal's structure and ground state.", "The crystal's relaxation moved far from the starting structure.", "Started from a learned potential's guess instead, DFT relaxes the crystal into another form, with space group C2 and 23.47 Å³ per atom, which is 18 meV per atom lower, and which the energy above the hull doesn't count.", "Learned potentials relaxed some other structures of this formula and put them higher, and DFT didn't calculate them, so one may still be lower."]}, "run_times": {"this_property": ["r²SCAN single point with electric field gradients (12 atoms, 160 k-points): 2.1 min on 4 vCPUs (Intel Xeon).", "r²SCAN single point (12 atoms, 160 k-points): 31 s on 16 vCPUs (AMD EPYC).", "Together these used 17 vCPU-minutes."]}}